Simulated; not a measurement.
{"formula": "SrSnO3", "space_group": "Imma", "property": "vacancy", "of": {"defect": "O vacancy", "site": ["O", "8g", 0.25, 0.0402, 0.25], "charge": 0}, "method": {"name": "r²SCAN supercell, relaxed in a fixed cell", "program": "dft", "known_error": "In 25 pure metals the vacancy's energy was 0.3 eV from the measured one on average and up to 1.1 eV off, and O's in twelve oxides 0.8 eV and up to 1.9; no alloy or metallic compound was checked, and of magnetic compounds only two oxides, whose O vacancies were 0.3 and 0.9 eV too high."}, "notes": ["It is in a supercell of 80 atoms that repeats every 11.4 Å.", "In the compound the chemical potential of O is at most its element's, and wherever it is lower, the vacancy costs less by as much.", "Only the neutral defect was calculated, though in a crystal with a gap a charged one may cost less.", "An element's sites are numbered in the order in which the structure lists them.", "The values leave out spin–orbit coupling.", "The remaining notes are on the crystal's structure and ground state.", "The gap in r²SCAN is typically 20 to 30% too narrow, by our tests."], "caution": "Some of these results are doubtful; see the notes after them.", "values": {"formation_energy_with_its_atom_put_in_its_element_eV": 4.65, "the_same_with_no_atom_moved_eV": 4.91, "element_as": "O₂ molecules", "change_of_net_moment_muB": 0.0}, "structure": {"cell": {"a": 5.717, "b": 8.05, "c": 5.763}, "sites": [["Sr", "4e", 0, 0.25, 0.4927], ["Sn", "4a", 0, 0, 0], ["O", "4e", 0, 0.25, 0.9267], ["O", "8g", 0.25, 0.0402, 0.25]], "relaxed_in": "r²SCAN", "starting_structure": "a calculated one from the Materials Project"}, "ground_state": {"method": "r²SCAN", "program": "dft", "energy_above_hull_meV_per_atom": 0, "magnetic_order": "none"}, "notes_on_the_results": {"notes": ["Another defect let the crystal relax to a form that is 3 meV per atom lower, so the crystal is unstable at 0 K, and these numbers are for the undistorted form.", "Of the sites that DFT relaxed, the cheapest is O2.", "Relaxing moves the nearest atoms: 2 Sn by 0.17 Å inwards on average.", "The crystal's gap in r²SCAN is 2.56 eV, and the vacancy leaves 2.0 electrons in it, about 1.5 eV above the valence band.", "A learned potential (PET-OMat) finds the crystal itself ready to distort, which may be its own error, so DFT started from the undistorted crystal. Other minima weren't looked for, and one may be lower. Also relaxed: O1, 0.03 eV higher (its largest move is Sn's 0.13 Å and its highest filled level lies about 1.5 eV above the valence band)."]}, "run_times": {"this_property": ["The learned potential PET-OMat, relaxations of a supercell with a vacancy (79 atoms, 2 defect positions): 56 s on 16 vCPUs (AMD EPYC).", "r²SCAN relaxation in a fixed cell, 3 runs (8 k-points): from 2.2 min (80 atoms, 4 steps) to 5.1 min (79 atoms, 7 steps) on 16 vCPUs, summing to 12 min.", "r²SCAN single point, 8 runs: from 38 s (79 atoms, 8 k-points) to 2.6 min (79 atoms, 8 k-points, spin-polarised) on 16 vCPUs, summing to 12 min.", "r²SCAN single point, 2 runs (10 atoms): 4 s (64 k-points) and 6 s (128 k-points) on 4 vCPUs (Intel Xeon).", "Together these used 6.8 vCPU-hours.", "Its runs, timed or not, include those on the perfect crystal, but not any shared ones behind its element's energy."]}}